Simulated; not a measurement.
{"formula": "Rb2LiYSb2", "space_group": "Ibam", "property": "Mössbauer parameters", "of": {"nucleus": "121Sb"}, "method": {"name": "r²SCAN+rVV10", "program": "dft", "known_error": "In our tests its isomer shifts missed 16 measured ones by 0.5 mm/s on average, and its quadrupole couplings missed 83 measured ones of various elements, three of them Sb's, by 10% in the median."}, "notes": ["The parameters are for atoms at rest. Velocities are for the γ ray of 37.13 keV. The coupling is eQVzz, for the ground level's tabulated quadrupole moment Q of −543 mb (Stone, IAEA, INDC(NDS)-0833, 2021).", "The isomer shift is against InSb, from the density at the nucleus by a straight line that is fitted to the measured shifts of 16 sites. In our tests that line put InSb itself at +0.47 mm/s, and not at zero. How well it ranks similar crystals hasn't been tested.", "Spin–orbit coupling is left out, which can move the gradients at and beside Sb. In our tests it moved some heavy elements' by next to nothing, and Bi's in Bi₂Se₃ by over half.", "The remaining notes are on the crystal's structure and ground state.", "The gap in r²SCAN+rVV10 is typically 20 to 30% too narrow, by our tests."], "structure": {"cell": {"a": 7.247, "b": 16.456, "c": 7.374}, "sites": [["Rb", "8j", 0.2187, 0.1779, 0], ["Li", "4a", 0, 0, 0.25], ["Y", "4b", 0.5, 0, 0.25], ["Sb", "8j", 0.2474, 0.4053, 0]], "relaxed_in": "r²SCAN+rVV10", "starting_structure": "a guess, made by putting other elements into another crystal's structure, and relaxing or resizing it with learned potentials"}, "values": {"sites": {"Sb": {"isomer_shift_mm_per_s": 1.24, "quadrupole_coupling_mm_per_s": -4.94, "Vzz_1e21_V_per_m2": 11.3, "asymmetry": 0.26, "Vzz_axis": "at 90° to its shortest bond (to Y)"}}}, "ground_state": {"method": "r²SCAN+rVV10", "program": "dft", "energy_above_hull_meV_per_atom": 20, "magnetic_order": "none"}, "notes_on_the_results": {"notes": ["By Löwdin's projections, Sb's valence shell holds 1.66 s and 4.45 p electrons, of which the p orbital along the axis of Vzz holds 1.47 electrons, and the two across it 1.49 each on average. These counts move charge from anions to cations, so they compare only between sites with like neighbours, and to about 0.03 electron. In our tests an imbalance of under 0.2 electron followed the gradient poorly. In a few test crystals an s electron was worth about −19 mm/s of shift, and a p electron +1.", "The remaining notes are on the crystal's structure and ground state.", "The crystal lies 20 meV per atom above another structure of this formula, one from our own calculations in space group P-4m2."]}, "run_times": {"this_property": ["r²SCAN+rVV10 single point with electric field gradients (12 atoms, 96 k-points): 51 s on 4 vCPUs (Intel Xeon).", "r²SCAN+rVV10 single point (12 atoms, 96 k-points): 66 s on 4 vCPUs (Intel Xeon).", "Together these used 7.8 vCPU-minutes."]}}